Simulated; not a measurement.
{"formula": "Ca2Au4In3", "space_group": "Cmce", "property": "relaxed structure and formation energy", "method": {"name": "r²SCAN", "program": "dft", "known_error": "On alloys and other crystals with few anions or none in our tests, it missed measured formation enthalpies by 0.05 eV per atom and volumes by 1.5% on average. Its competing phases and elements may have used any of our builds. Put on one zero, their energies agreed within 0.13 meV per atom in nine of ten, but about one magnetic run in fifty ended in another state."}, "notes": ["A learned potential took the relaxation's first steps, and DFT finished it. No distortion of lower symmetry was looked for, except any that an order of spins or orbitals brings, so the crystal may be unstable against one.", "The values with spin–orbit coupling rest on a further run, with no atom moved. All the others leave it out.", "The hull is built from a list of measured and predicted phases of these elements, in the same method. Most of those were relaxed by a learned potential and then loosely by DFT, which in a few left the potential's cell as it was.", "In our tests the cohesive energies of 22 transition metals missed by 0.4 eV per atom on average, and a compound carries its elements' errors in proportion.", "The states at the Fermi level are averaged over about 0.1 eV.", "A label such as Au1 counts that element's sites, in the structure's order.", "The formation energy is relative to fcc Ca, fcc Au and tetragonal In.", "Our list of phases has no other structure of this formula, so none was compared."], "values": {"formation_energy_eV_per_atom": -0.592, "energy_above_hull_meV_per_atom": 44, "cohesive_energy_eV_per_atom": 3.38, "band_gap_eV": 0.0, "states_at_fermi_level_per_eV_per_atom": 0.39, "unenhanced_sommerfeld_coefficient_mJ_per_K2_per_mol_of_atoms": 0.91, "density_g_per_cm3": 9.92, "volume_Å3_per_atom": 22.56, "magnetic_order": "none", "formation_energy_with_spin_orbit_eV_per_atom": -0.601, "band_gap_with_spin_orbit_eV": 0.0, "states_at_fermi_level_with_spin_orbit_per_eV_per_atom": 0.39, "dimensions_of_bonding": 3, "is_polar": false, "nearest_neighbours_Å": {"Au–In": 2.72, "Ca–Au": 3.14}, "neighbours": {"Ca": "7 Au at 3.14 to 3.40 Å, 7 In (2 at 3.43, 3 at 3.58 and 2 at 3.86 Å) and 3 Ca (1 at 3.69 and 2 at 3.89 Å)", "Au1": "3 In (2 at 2.72 and 1 at 2.84 Å), 4 Au (2 at 3.07 and 2 at 3.20 Å) and 4 Ca (2 at 3.17 and 2 at 3.40 Å)", "Au2": "5 In (2 at 2.83, 1 at 2.86 and 2 at 2.90 Å), 3 Ca (1 at 3.14 and 2 at 3.32 Å) and 2 Au at 3.20 Å", "In1": "6 Au (4 at 2.72 and 2 at 2.86 Å) and 6 Ca at 3.58 Å [icosahedron]", "In2": "5 Au (2 at 2.83, 1 at 2.84 and 2 at 2.90 Å), 2 In at 3.07 Å and 4 Ca (2 at 3.43 and 2 at 3.86 Å)"}, "lowest_mixture_of_other_formulas": [{"formula": "Ca2Au3In4", "space_group": "Pnma", "share_of_atoms": 0.538, "formation_energy_eV_per_atom": -0.626, "structure_is_from": "the Materials Project"}, {"formula": "Ca4Au10In3", "space_group": "Cmce", "share_of_atoms": 0.436, "formation_energy_eV_per_atom": -0.668, "structure_is_from": "the Materials Project"}, {"formula": "AuIn2", "space_group": "Fm-3m", "share_of_atoms": 0.026, "formation_energy_eV_per_atom": -0.312, "structure_is_from": "the Materials Project"}], "energy_above_that_mixture_meV_per_atom": 44}, "structure": {"cell": {"a": 6.135, "b": 16.891, "c": 7.837}, "sites": [["Ca", "8f", 0, 0.0996, 0.4031], ["Au", "8e", 0.25, 0.4345, 0.25], ["Au", "8f", 0, 0.1685, 0.031], ["In", "4a", 0, 0, 0], ["In", "8e", 0.25, 0.2665, 0.25]], "relaxed_in": "r²SCAN", "before_relaxation": {"source": "a calculated one from the Alexandria database", "space_group": "Cmce", "cell": {"a": 6.174, "b": 16.994, "c": 7.973}, "sites": [["Ca", "8f", 0, 0.1002, 0.4036], ["Au", "8e", 0.25, 0.4358, 0.25], ["Au", "8f", 0, 0.1683, 0.0336], ["In", "4a", 0, 0, 0], ["In", "8e", 0.25, 0.2673, 0.25]]}}, "notes_on_the_results": {"notes": ["No lower state came from starting with parallel spins."]}, "run_times": {"relaxation_and_ground_state": ["The learned potential PET-MAD, first guess at the structure, which DFT may not use (18 atoms): 18 s on 4 vCPUs (Intel Xeon).", "r²SCAN single point, 2 runs (18 atoms): 30 s (96 k-points, light settings) and 37 s (24 k-points, spin-polarised) on 4 vCPUs (Intel Xeon).", "r²SCAN single point, 3 runs (18 atoms): from 12 s (216 k-points) to 26 s (96 k-points, spin-polarised, light settings) on 16 vCPUs, summing to 54 s.", "r²SCAN relaxation, 2 runs (18 atoms, 5 steps): 24 s (96 k-points) and 52 s (216 k-points) on 16 vCPUs (Intel Xeon).", "r²SCAN single point with band energies (18 atoms, 120 k-points, bands at 118 k-points): 49 s on 16 vCPUs (Intel Xeon).", "r²SCAN single point with density of states (18 atoms, 48 k-points, 384-point k-mesh for the density of states): 28 s on 16 vCPUs (Intel Xeon).", "r²SCAN+SOC single point with density of states (18 atoms, 48 k-points, 384-point k-mesh for the density of states): 2.4 min on 16 vCPUs (Intel Xeon).", "Together these used 99 vCPU-minutes."]}}